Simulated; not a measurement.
{"formula": "La2CoNi3P4", "space_group": "P-4m2", "property": "relaxed structure and formation energy", "method": {"name": "r²SCAN", "program": "dft", "known_error": "On magnetic metals in our tests, it missed measured formation enthalpies by 0.08 eV per atom and volumes by 2% on average. Its competing phases and elements may have used any of our builds. Put on one zero, their energies agreed within 0.13 meV per atom in nine of ten, but about one magnetic run in fifty ended in another state."}, "notes": ["A learned potential took the relaxation's first steps, and DFT finished it. No distortion of lower symmetry was looked for, except any that an order of spins or orbitals brings, so the crystal may be unstable against one.", "The hull is built from a list of measured and predicted phases of these elements, in the same method. Most of those were relaxed by a learned potential and then loosely by DFT, which in a few left the potential's cell as it was.", "In our tests the cohesive energies of 22 transition metals missed by 0.4 eV per atom on average, and a compound carries its elements' errors in proportion.", "The states at the Fermi level are averaged over about 0.1 eV.", "A label such as Ni1 counts that element's sites, in the structure's order.", "Our list of phases has no other structure of this formula, so none was compared.", "r²SCAN puts the magnetic metals Cr, Fe and Co too low in energy beside many of their compounds, so one that has been made can seem unstable, most of all where that element is among its competing phases. In our tests, the formation energies of CoSb, Co₂P, Zr₂Co, HfCo₂, FeGe, FeSi and Cr₃Si lay about 0.1 to 0.2 eV per atom above measured ones, but those of Pt's alloys with Cr or Fe (CrPt₃, FePt, FePt₃ and Fe₃Pt) lay about as far below.", "r²SCAN can give a metal moments that are too large, or that the real one lacks, and can choose the wrong order."], "caution": "Some of these results are doubtful; see the notes after them.", "values": {"formation_energy_eV_per_atom": -1.041, "energy_above_hull_meV_per_atom": 24, "cohesive_energy_eV_per_atom": 5.05, "band_gap_eV": 0.0, "states_at_fermi_level_per_eV_per_atom": 0.27, "unenhanced_sommerfeld_coefficient_mJ_per_K2_per_mol_of_atoms": 0.65, "density_g_per_cm3": 6.85, "volume_Å3_per_atom": 15.44, "magnetic_order": "ferromagnetic", "kind_of_order_is_decided_in_this_method": false, "net_moment_μB_per_formula_unit": 1.59, "dimensions_of_bonding": 3, "is_polar": false, "nearest_neighbours_Å": {"Ni–P": 2.27, "Co–P": 2.36, "La–P": 3.08}, "neighbours": {"La": "8 P (4 at 3.08 and 4 at 3.10 Å), 2 Co at 3.10 Å and 7 Ni (2 at 3.10, 4 at 3.16 and 1 at 3.32 Å) [1 more P at 3.54 Å]", "Co": "4 P at 2.36 Å, 4 Ni at 2.88 Å and 4 La at 3.10 Å [CoP₄ tetrahedron, angles 105 to 119°]", "Ni1": "4 P at 2.36 Å, 4 Co at 2.88 Å and 4 La at 3.10 Å [NiP₄ tetrahedron, angles 105 to 119°]", "Ni2": "5 P (4 at 2.27 and 1 at 2.44 Å) and 5 La (4 at 3.16 and 1 at 3.32 Å) [distorted NiP₅ square pyramid]", "P1 and P2": "4 Ni at 2.27 Å and 4 La at 3.08 Å", "P3": "2 Co at 2.36 Å, 3 Ni (2 at 2.36 and 1 at 2.44 Å) and 4 La at 3.10 Å"}, "shortest_distances_of_other_pairs_Å": {"Ni–Ni": 3.52}, "lowest_mixture_of_other_formulas": [{"formula": "LaNi5P3", "space_group": "Cmcm", "share_of_atoms": 0.54, "formation_energy_eV_per_atom": -0.864, "structure_is_from": "the Materials Project"}, {"formula": "LaP", "space_group": "Fm-3m", "share_of_atoms": 0.24, "formation_energy_eV_per_atom": -1.823, "structure_is_from": "the Materials Project"}, {"formula": "CoP", "space_group": "Pnma", "share_of_atoms": 0.12, "formation_energy_eV_per_atom": -0.505, "structure_is_from": "the Materials Project"}, {"formula": "LaCo2P2", "space_group": "I4/mmm", "share_of_atoms": 0.1, "formation_energy_eV_per_atom": -1.01, "structure_is_from": "the Materials Project"}], "energy_above_that_mixture_meV_per_atom": 24}, "structure": {"cell": {"a": 4.073, "c": 9.308}, "sites": [["La", "2g", 0, 0.5, 0.2516], ["Co", "1a", 0, 0, 0], ["Ni", "1b", 0.5, 0.5, 0], ["Ni", "2g", 0, 0.5, 0.6087], ["P", "1c", 0.5, 0.5, 0.5], ["P", "1d", 0, 0, 0.5], ["P", "2g", 0, 0.5, 0.8712]], "relaxed_in": "r²SCAN", "before_relaxation": {"source": "a calculated one from the Alexandria database", "space_group": "P-4m2", "cell": {"a": 4.077, "c": 9.325}, "sites": [["La", "2g", 0, 0.5, 0.2525], ["Co", "1a", 0, 0, 0], ["Ni", "1b", 0.5, 0.5, 0], ["Ni", "2g", 0, 0.5, 0.6125], ["P", "1c", 0.5, 0.5, 0.5], ["P", "1d", 0, 0, 0.5], ["P", "2g", 0, 0.5, 0.8718]]}}, "notes_on_the_results": {"notes": ["Through its 8 P, La shares faces with 4 La and 5 Ni, edges with 4 La, 2 Co and 2 Ni, and corners with 4 La, 4 Co and 8 Ni. Through its 4 P, Co shares edges with 4 La and 4 Ni, and corners with 8 La, 4 Co (Co–P–Co 119°) and 4 Ni. Through its 4 P, Ni1 shares edges with 4 La and 4 Co, and corners with 8 La and 8 Ni (Ni–P–Ni 119 to 120°). Through its 5 P, Ni2 shares faces with 5 La, edges with 4 Ni, and corners with 4 La, 2 Co and 6 Ni (Ni–P–Ni 120 to 127°).", "The formation energy is relative to double hcp La, ferromagnetic fcc Co (lower in r²SCAN than its usual form), ferromagnetic fcc Ni and black P (measured enthalpies usually start from red P or else from white P, which lies higher).", "The magnetic order is undecided, since the lowest states are too close to rank with confidence."]}, "run_times": {"relaxation_and_ground_state": ["The learned potential PET-OMat, first guess at the structure, which DFT may not use (10 atoms): 7 s on 4 vCPUs (AMD EPYC).", "r²SCAN single point, 8 runs (10 atoms): from 15 s (64 k-points, spin-polarised) to 47 s (576 k-points, spin-polarised) on 4 vCPUs, summing to 3.6 min.", "r²SCAN single point, 7 runs (spin-polarised): from 17 s (20 atoms, 147 k-points, light settings) to 66 s (40 atoms, 96 k-points, light settings) on 16 vCPUs (AMD EPYC), summing to 3.4 min.", "r²SCAN relaxation (10 atoms, 256 k-points, spin-polarised, 5 steps): 18 s on 16 vCPUs (AMD EPYC).", "r²SCAN single point with band energies (10 atoms, 576 k-points, bands at 148 k-points, spin-polarised): 28 s on 16 vCPUs (AMD EPYC).", "Together these used 81 vCPU-minutes."]}}